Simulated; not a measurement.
{"formula": "Ba2SrCo2O6", "space_group": "R-3m", "property": "altermagnetism and spin splitting", "method": {"name": "r²SCAN+U (U = 2.3 eV on Co)", "program": "dft", "known_error": "Its classing of a given order agreed with a second analysis for all 137 antiferromagnets in our tests, so it is as sure as the calculated order and structure."}, "notes": ["These values belong to the calculated collinear order, which may well not be the real one, and another order would have others.", "The remaining notes are on the crystal's structure and ground state.", "In our tests on oxides, the gap in r²SCAN with a U missed measured ones by 0.5 eV on average, and was about as often too wide as too narrow.", "r²SCAN+U can choose the wrong magnetic order, or give one to a crystal that really has none."], "values": {"is_altermagnet": false, "largest_spin_moment_within_a_sphere_μB": 2.7}, "structure": {"cell": {"a": 6.043, "c": 18.739}, "sites": [["Ba", "6c", 0, 0, 0.205], ["Sr", "3a", 0, 0, 0], ["Co", "6c", 0, 0, 0.4224], ["O", "18h", 0.1652, 0.8348, 0.0937]], "relaxed_in": "r²SCAN+U (U = 2.3 eV on Co)", "starting_structure": "a calculated one from the Alexandria database"}, "ground_state": {"method": "r²SCAN+U", "program": "dft", "energy_above_hull_meV_per_atom": 80, "magnetic_order": "antiferromagnetic"}, "notes_on_the_results": {"notes": ["In the calculated order, spins are opposed in all of the Co–Co pairs at 2.91 Å. The real crystal's pattern can be another.", "It isn't an altermagnet, since a translation takes one spin's atoms to the other's, which makes the two spins' bands the same at every k-point. None of the orders that were searched is one."]}}